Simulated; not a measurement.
{"formula": "Na2PbGeBr6", "space_group": "R3", "property": "effective masses", "method": {"name": "r²SCAN+rVV10 without spin–orbit coupling or phonons, as the bare bands' conductivity masses, averaged over each edge's carriers at 300 K", "program": "The DFT code and BoltzTraP2 26.3.1", "known_error": "Without spin–orbit coupling, masses in compounds of Tl, Pb, Bi, Po or At can be far off, and in our tests on two lead chalcogenides were about four times the measured ones or more."}, "notes": ["A carrier's mass is the harmonic mean over directions.", "The distance to the next band is the least at one k-point, among the states within 0.1 eV of the edge.", "Spin–orbit coupling on its heavy atoms can change the masses markedly.", "Coordinates of k are in the reciprocal axes of the conventional cell.", "The remaining notes are on the crystal's structure and ground state.", "Without spin–orbit coupling, the gap in r²SCAN+rVV10 of a halide of Tl or Pb is typically about 10% too narrow.", "With spin–orbit coupling a gap in r²SCAN+rVV10 is usually too narrow, so it needn't be nearer the real one than the gap without."], "structure": {"cell": {"a": 7.317, "c": 19.854}, "sites": [["Na", "3a", 0, 0, 0], ["Na", "3a", 0, 0, 0.4928], ["Pb", "3a", 0, 0, 0.1905], ["Ge", "3a", 0, 0, 0.6848], ["Br", "9b", 0.01, 0.7073, 0.5975], ["Br", "9b", 0.0221, 0.341, 0.7599]], "relaxed_in": "r²SCAN+rVV10", "starting_structure": "a calculated one from the Alexandria database"}, "values": {"electron_mass_mₑ": 0.79, "electron_masses_by_direction_mₑ": {"in the ab plane": 0.88, "along c": 0.66}, "electron_density_of_states_mass_mₑ": 3.3, "effective_density_of_conduction_states_at_300_K_per_cm3": 1.5e+20, "conduction_bottom_at": "zone-boundary point k = (0, 0.5, 1)", "distance_to_the_next_conduction_band_eV": 0.0, "hole_mass_mₑ": 0.51, "hole_masses_by_direction_mₑ": {"in the ab plane": 0.5, "along c": 0.52}, "hole_density_of_states_mass_mₑ": 0.48, "effective_density_of_valence_states_at_300_K_per_cm3": 8.5e+18, "valence_top_at": "Γ", "distance_to_the_next_valence_band_eV": 1.11}, "ground_state": {"method": "r²SCAN+rVV10", "program": "dft", "energy_above_hull_meV_per_atom": 35, "magnetic_order": "none"}, "run_times": {"this_property": ["r²SCAN+rVV10 single point with band energies, 6 runs (10 atoms, 50 k-points): from 9 s (bands at 40 k-points) to 27 s (bands at 320 k-points) on 16 vCPUs (Intel Xeon), summing to 1.8 min.", "BoltzTraP2, band interpolation and Boltzmann transport (10 atoms, 4 bands, 692 irreducible k-points): 27 s on 4 vCPUs (Intel Xeon).", "Together these used 31 vCPU-minutes."]}}